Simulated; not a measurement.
{"formula": "LiGeSbSe3", "space_group": "P3m1", "property": "refractive index and optical absorption", "method": {"name": "r²SCAN by independent particles, moved to HSE06's gap, without excitons, local fields, phonons or spin–orbit coupling", "program": "dft", "known_error": "In our tests on 54 crystals with direct gaps over 1.2 eV, it missed the refractive index measured below the gap by 3% on average, while Abbe numbers were about a quarter too high, and absorption near the edge was often only half the measured."}, "notes": ["If p, d or f levels of Sb form a band edge, spin–orbit coupling mixes them, which can brighten a weak or forbidden transition, though not one that parity forbids, and can shrink the spread between polarisations.", "The onsets share the error of HSE06's gap. In our tests on 150 semiconductors to which it gave 1 to 4 eV, HSE06 missed the measured gap by 0.3 eV on average, and was up to about 1 eV too narrow in ionic ones.", "The remaining notes are on the crystal's structure and ground state.", "With spin–orbit coupling a gap in r²SCAN is usually too narrow, so it needn't be nearer the real one than the gap without."], "caution": "Some of these results are doubtful; see the notes after them.", "values": {"refractive_index_at_long_wavelengths": 4.11, "electronic_permittivity": 16.9, "refractive_index_at_589_nm": 5.39, "refractive_index_at_589_nm_by_polarisation": {"across c": 5.62, "along c": 4.95}, "birefringence_at_long_wavelengths": 0.258, "birefringence_at_589_nm": 0.661, "abbe_number": null, "onset_of_direct_absorption_at_1_per_μm_eV": 1.21, "onset_above_band_gap_eV": 0.18, "onset_of_direct_absorption_at_10_per_μm_eV": 1.75, "direct_absorption_at_589_nm_per_μm": 30, "efficiency_of_an_ideal_solar_cell_0.5_μm_thick_by_direct_absorption_percent": 27.4}, "structure": {"cell": {"a": 4.007, "c": 10.026}, "sites": [["Li", "1a", 0, 0, 0], ["Ge", "1b", "1/3", "2/3", 0.3118], ["Sb", "1c", "2/3", "1/3", 0.6759], ["Se", "1a", 0, 0, 0.5093], ["Se", "1b", "1/3", "2/3", 0.8499], ["Se", "1c", "2/3", "1/3", 0.1741]], "relaxed_in": "r²SCAN", "starting_structure": "a calculated one, made by putting other elements into a structure from the Materials Project or the Crystallography Open Database and relaxing it with the learned potential PET-OMat"}, "ground_state": {"method": "r²SCAN", "program": "dft", "energy_above_hull_meV_per_atom": 64, "magnetic_order": "none"}, "notes_on_the_results": {"notes": ["Every transition is moved up by 0.16 eV, which makes the least direct gap 1.06 eV, as in HSE06. The band gap in HSE06 is 1.03 eV, and without phonons nothing is absorbed between the two.", "The transition across r²SCAN's least direct gap, at Γ, is weak: its Kane energy 2|p|²/m is 0.48 eV, as a mean over polarisations (0.00 across c and 1.5 along c). The first transition at that point whose mean Kane energy is 1 eV or more lies 0.74 eV higher.", "Some polarisation reaches 1 per μm at 1.10 eV, and at 1.25 eV all of them do, a spread of 0.15 eV. By axis, it is first reached at 1.25 eV across c and 1.10 eV along c.", "Up to 8 eV, the mean ε₂, smoothed by 0.1 eV, has a peak of 31 at 3.1 eV.", "Light of 589 nm lies above the direct gap, so the index there is the real part of a complex one, which we haven't tested and which can change fast with the wavelength. The mean index rises by 0.0593 from 656 to 486 nm, for an Abbe number of 73.9, which doesn't count, since the crystal absorbs at or near those wavelengths.", "Sunlight (AM1.5G) offers 46.5 mA/cm² above the band gap of 1.03 eV, of which a film 500 nm thick on a mirror, with no reflection at its front, absorbs 40.4. With only the radiative loss of a perfect absorber with that gap, a film's efficiency would be 27.4%.", "Spin–orbit coupling, which is left out, narrows the least direct gap by 0.12 eV, and may move the onsets by as much.", "The remaining notes are on the crystal's structure and ground state.", "Without spin–orbit coupling, a narrow gap in r²SCAN of a compound of Sb, Te, Hg or Tl can be too wide as well as too narrow."]}, "run_times": {"this_property": ["HSE06 single point with band energies (6 atoms, 144 k-points, bands at 6 k-points): 16 s on 16 vCPUs (AMD EPYC).", "r²SCAN single point with independent-particle optics (6 atoms, 243 k-points, 67 bands, k·p interpolation between the k-points): 20 s on 4 vCPUs (AMD EPYC).", "r²SCAN single point with independent-particle optics (6 atoms, 243 k-points, 1 k-point for the optics, 10 empty bands): 9 s on 4 vCPUs (AMD EPYC).", "Together these used 6.2 vCPU-minutes."]}}